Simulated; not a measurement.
{"formula": "Na3Sb", "space_group": "P6_3/mmc", "property": "relaxed structure and ground state", "method": {"name": "r²SCAN-L", "program": "VASP 6.6.1", "in_general": "The crystal is relaxed with density functional theory in VASP, a plane-wave PAW code, using r²SCAN-L, a meta-GGA functional that takes the density's Laplacian in place of the orbitals' kinetic energy, with spin. DFT starts from a learned potential's guess (PET-MAD or PET-OMat) where that lies near the starting structure, and from the starting structure too where the guess goes far. A few collinear magnetic orders are tried wherever a moment survives, and the relaxation keeps the starting symmetry unless such an order lowers it. All this is at 0 K, for perfectly ordered crystals, without zero-point energy, spin–orbit coupling, a Hubbard U or long-range dispersion forces. VASP gives the energies, forces and stresses, and our own optimiser moves the atoms and the cell, with the stress corrected for the finite cutoff. With moments it converges badly in VASP at these settings. In our tests on 16 small magnets a tenth of its runs failed, and only four crystals had a result after four or more hours on 16 CPUs. Four elements that it doesn't take here converged in it to energies that seem too low by over 0.1 eV per atom, and a compound could do the same.", "caveats": ["In our tests this functional took one or more elements, which it isn't run on, to energies that seem too low by over 0.1 eV per atom. A compound could do the same."]}, "values": {"volume_Å3_per_atom": 28.55, "density_g_per_cm3": 2.77, "formation_energy_eV_per_atom": -0.554, "band_gap_eV": 0.89, "least_direct_gap_eV": 0.89, "magnetic_order": "none"}, "structure": {"cell": {"a": 5.294, "c": 9.409}, "sites": [["Na", "2b", 0, 0, 0.25], ["Na", "4f", "1/3", "2/3", 0.5827], ["Sb", "2c", "1/3", "2/3", 0.25]], "relaxed_in": "r²SCAN-L", "starting_structure": "a measured one from the Crystallography Open Database", "before_relaxation": {"space_group": "P6_3/mmc", "cell": {"a": 5.355, "c": 9.496}, "sites": [["Na", "2b", 0, 0, 0.25], ["Na", "4f", "1/3", "2/3", 0.583], ["Sb", "2c", "1/3", "2/3", 0.25]]}}, "measured": ["Measured at an unlisted temperature: a = 5.355 Å and c = 9.496 Å (Zeitschrift für Physikalische Chemie, Abteilung B: Chemie der Elementarprozesse, Aufbau der Materie 37, 323, 1937; COD 1010292). Cells that old were often given in kX units, and so may be 0.2% too short. The relaxed volume is 3.2% smaller. In the measured cell, the relaxed fractional coordinates put every atom within 0.01 Å of its measured place."], "notes_on_the_results": {"notes": ["Relaxed Na₃Sb: space group P6_3/mmc, 8 atoms in the primitive cell, 28.55 Å³ per atom, 2.77 g/cm³", "Neighbours: Na1 has 3 Sb at 3.06 Å and 6 Na at 3.44 Å. Na2 has 4 Sb (1 at 3.13 and 3 at 3.44 Å) and 7 Na (1 at 3.15, 3 at 3.43 and 3 at 3.44 Å). Sb has 11 Na (3 at 3.06, 2 at 3.13 and 6 at 3.44 Å).", "Formation energy: −0.554 eV per atom, from bcc Na (space group Im-3m) and rhombohedral Sb (space group R-3m).", "Magnetism: no moments survive from a start with parallel spins.", "Band gap (r²SCAN-L): 0.89 eV, direct, at Γ."]}, "run_times": {"this_calculation": ["VASP, r²SCAN-L single point, 2 runs (8 atoms): 13 min (32 k-points, spin-polarised, light settings) and 17 min (144 k-points) on 4 vCPUs (AMD EPYC).", "The learned potential PET-OMat, finite-difference Hessian to precondition DFT's relaxation (8 atoms): 7 s on 4 vCPUs (Intel Xeon).", "VASP, r²SCAN-L relaxation (8 atoms, 75 k-points, 9 steps): 42 min on 16 vCPUs (AMD EPYC).", "VASP, r²SCAN-L single point with band energies (8 atoms, 144 k-points, bands at 67 k-points): 7.5 min on 16 vCPUs (AMD EPYC).", "Together these used 15 vCPU-hours."]}}